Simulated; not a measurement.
{"formula": "BaMgZn2Al", "space_group": "I4mm", "property": "orbital make-up of the electronic states", "method": {"name": "r²SCAN, with Löwdin's projections of the states", "program": "our DFT code", "known_error": "In our tests on 61 crystals, our DFT code and VASP agreed within 0.05 eV on a centre and 1 point on a share nine times in ten, but another choice of orbitals often changes a share by 10 to 60% of itself, and typically moves a centre by 0.1 eV, or by 0.3 for an early metal's d and 0.7 for a metal's p."}, "notes": ["Our DFT code projects the states on free atoms' orbitals, made orthogonal by Löwdin's method, and our own script averages over energy, so counts and shares are approximate.", "A shell's centre is the mean energy of the middle 80% of its filled states, over all its element's atoms, and its marks are the means around their 10% and 90% points. Its count includes its share of the bonds, so a formally empty shell has one too.", "In our tests against measurement (in arXiv:1505.05245 and arXiv:2007.11150), r²SCAN put the d states of Zn and Cd 1.6 to 3.2 eV too high.", "Energies are from the Fermi level, and states are counted down to −17 eV. A shell may have gaps between its marks, so its centre is a mean and needn't be a level. Weight in a distant band can pull a mark far out, and the centre too.", "Densities of states are of both spins, and are converged to about 5%, except beside narrow peaks and in dips. Those at the Fermi level are averaged over about 0.1 eV, so beside a steep edge they take in its tail.", "The rest of the states lies in shells that aren't named, such as most elements' outer s, or in no orbital, as between the atoms. Most metals' empty p shells aren't projected on, so their neighbours' counts and shares take in part of that weight.", "The empty d shell of Ba is projected on for the shares, and not for the counts.", "The d shell of Ba is wide enough to take in part of the neighbours' states, so its weight at the Fermi level can be too high.", "These states are calculated without spin–orbit coupling, which would split Ba 5p."], "values": {"filled_shells": {"Ba 5p": {"electrons_per_atom": 6.0, "centre_eV": -13.57, "lower_mark_eV": -13.7, "upper_mark_eV": -13.4}, "Zn 3d": {"electrons_per_atom": 10.0, "centre_eV": -7.35, "lower_mark_eV": -7.5, "upper_mark_eV": -7.2}, "Al 3p": {"electrons_per_atom": 3.4, "centre_eV": -2.0, "lower_mark_eV": -5.5, "upper_mark_eV": -0.3}}, "states_at_the_fermi_level_per_eV_per_atom": 0.6, "mean_states_per_eV_per_atom_in_ranges_from_the_fermi_level": {"−1.5 to 0 eV": 0.53, "−0.3 to 0 eV": 0.67, "0 to 0.3 eV": 0.54, "0 to 1.5 eV": 0.4}, "shares_at_the_fermi_level_percent": {"Ba 5d": 41, "Al 3p": 20, "the rest": 39}, "states_at_the_fermi_level_per_eV_per_atom_of_its_element": {"Ba 5d": 1.22, "Zn 3d": 0.007, "Al 3p": 0.59}}, "structure": {"cell": {"a": 4.721, "c": 11.054}, "sites": [["Ba", "2a", 0, 0, 0], ["Mg", "2a", 0, 0, 0.3704], ["Zn", "4b", 0, 0.5, 0.2377], ["Al", "2a", 0, 0, 0.6362]], "relaxed_in": "r²SCAN", "starting_structure": "a calculated one from the Open Quantum Materials Database"}, "ground_state": {"method": "r²SCAN", "program": "our DFT code", "energy_above_hull_meV_per_atom": 96, "magnetic_order": "none"}, "notes_on_the_results": {"notes": ["Within 1.5 eV of the Fermi level the density of states, per eV and atom and averaged over about 0.1 eV, is highest (0.70) at −0.25 eV. It stays above half of that from −1.58 to +0.97 eV, which reaches beyond those 1.5 eV. Within 1.5 eV of the Fermi level it is lowest (0.23) at +1.20 eV."]}, "run_times": {"this_property": ["Our DFT code, r²SCAN single point with density of states, 2 runs (5 atoms, 8×8×8 k-mesh, 15×15×15 k-mesh for the density of states): 86 s each on 4 vCPUs (Intel Xeon).", "Of these, the runs added for the analysis of the shells (methods run: r²SCAN) used 5.7 vCPU-minutes.", "Of these, the runs added for the analysis of the Fermi level (methods run: r²SCAN) used 5.7 vCPU-minutes.", "A calculation may also rest on runs that weren't added for it."]}}